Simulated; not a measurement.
{"formula": "BaO", "space_group": "Fm-3m", "property": "barrier to an ion's migration", "of": {"ion": "O", "charge": -2, "mechanism": "vacancy", "path": "the easiest"}, "method": {"name": "r²SCAN in a supercell, on paths from nudged elastic bands in the learned potential PET-MAD", "program": "The DFT code, with UPET 0.3.1 and ASE 3.30 for the paths", "known_error": "For doubly charged ions in crystals without moments we have compared only four barriers with measurements, which plain r²SCAN missed by 0.1 to 0.3 eV, three of them too low."}, "notes": ["The barrier is the least energy, above the lowest form of one isolated vacancy, at which the hops that were found join into an endless path. The energy to make the vacancy, its binding to other defects, and zero-point motion are left out.", "The supercell has 54 atoms and repeats every 11.8 Å, with the crystal's lattice held. The vacancy is made by removing O²⁻, against a uniform background charge, so no polaron goes with it.", "The potential's own values and the size corrections come from structures that the learned potential PET-MAD relaxed and DFT didn't. The potential was trained on r²SCAN, and has no notion of charge.", "Each energy has its own size correction, for the strain between the defect and its periodic copies, which the potential finds in a cell of 324 atoms. By a sum over point charges, the charge's interaction with its copies makes the barrier too high by about 0.8 eV divided by the static permittivity, which wasn't calculated.", "Fixed settings of the search for hops, unless a run says otherwise: BFGS relaxes the defect's forms to 0.015 eV/Å or for 150 steps, whichever comes first. A band starts with 5 to 9 images between its ends, and has springs of 1 eV/Å² and the improved tangent. FIRE moves it to 0.3 eV/Å or for 25 steps, and then, with its top image climbing and looser limits for the others, to 0.04 eV/Å or for 80 steps. A band that passes a resting place is split there. A top image that hasn't settled is then moved on its own, by BFGS. A hop is given up if its ends relax to other places, if over 0.12 eV/Å is left on its top image, or if an atom jumps over 2.2 Å between images. In a larger cell BFGS relaxes each form and saddle to 0.01 eV/Å or for 110 steps, with a saddle kept from moving along its band. Any band still running 120 minutes into the search is stopped, and so is any relaxation at 180 minutes.", "Fixed settings of DFT's correction of a hop: it takes up to 10 quasi-Newton steps, which start from the potential's force constants and move no atom over 0.2 Å. They end once the next is predicted to change the energy by under 0.02 eV, or 0.06 after the last that is allowed, and that change is added. A saddle whose first forces reach 0.15 eV/Å (rms) is also tested by a step off it, if any step is left.", "The remaining notes are on the crystal's structure and ground state.", "The gap in r²SCAN is typically 20 to 30% too narrow, by our tests."], "caution": "Some of these results are doubtful; see the notes after them.", "structure": {"cell": {"a": 5.544}, "sites": [["Ba", "4a", 0, 0, 0], ["O", "4b", 0.5, 0.5, 0.5]], "relaxed_in": "r²SCAN", "starting_structure": "a measured one from the Crystallography Open Database"}, "values": {"barrier_eV": 0.81, "path_crosses_the_crystal": "in all three directions", "hops_calculated_in_DFT": [{"between": "two O sites", "length_Å": 3.92, "direction": "along ⟨110⟩", "saddle_above_the_lowest_form_eV": 0.81}], "neighbours_of_the_moving_ion": {"at_the_limiting_saddle": "2 Ba at 2.39 Å, 2 more Ba at 2.91 Å and 4 O at 3.29 to 3.80 Å", "nearest_other_atom_there": "Ba at 3.74 Å", "nearest_Ba_there_had_they_not_moved": "2.00 Å", "nearest_Ba_when_it_is_on_its_lattice_site": "6 at 2.77 Å"}, "size_correction_in_the_barrier_eV": -0.09, "by_the_learned_potential_alone": {"barrier_eV": 1.04, "energies_along_the_limiting_hop_without_size_correction_eV": [0.0, 0.2, 0.65, 1.02, 1.12, 1.03, 0.67, 0.2, 0.0], "limiting_hop_bows_by_Å": 0.6}}, "ground_state": {"method": "r²SCAN", "program": "dft", "energy_above_hull_meV_per_atom": 0, "magnetic_order": "none"}, "notes_on_the_results": {"notes": ["On the potential's vacancy and saddle, r²SCAN found forces of 0.08 eV/Å (rms). Relaxing them in r²SCAN moved atoms by up to 0.17 Å. That took 1 step for the vacancy and 1 step for the saddle.", "In the supercell the potential has 1.12 eV for the saddle that limits its own easiest path, and on the same structures, with no atom moved, a second potential, PET-OMat, has 1.35 eV.", "The search follows a limited number of forms and hops, and can miss a lower path. Of 2 candidate hops, 1 was followed to a saddle."]}, "run_times": {"this_property": ["The learned potential PET-MAD, relaxations and nudged elastic bands for a vacancy's hops (53 atoms, at least 1 path, minima and saddles relaxed again with 323 atoms): 48 s on 16 vCPUs (Intel Xeon).", "The learned potential PET-MAD, finite-difference Hessian to precondition DFT's steps, 2 runs (53 atoms): 34 to 35 s each on 4 vCPUs (AMD EPYC).", "r²SCAN single point, 4 runs (53 atoms, 1 k-point, charged cell): 15 to 33 s each on 4 vCPUs, summing to 97 s.", "Together these used 24 vCPU-minutes."]}}